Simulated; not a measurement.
{"formula": "La2Si3O9", "space_group": "C2/m", "property": "dielectric response", "method": {"name": "r²SCAN perturbation theory, at 0 K", "program": "dft", "known_error": "In our tests against measurements, in r²SCAN, electronic permittivities of main-group and closed-shell compounds were typically 4% too high (65 crystals)."}, "notes": ["The indices and the reflectance, at normal incidence, hold well below the gap and above the vibrations, and the polarisability is by Clausius and Mossotti's relation. A single permittivity is a mean over directions, and the single index and the reflectance follow from the mean electronic permittivity. The principal indices are listed lowest first, and the birefringence is their spread.", "Tensors have x along a and y in the plane of a and b, and a Born tensor is that of the atom at its site's listed position, with a row for each direction of the field. An element's sites are numbered in the structure's order.", "The listed frequencies are harmonic, at Γ and transverse, with each degenerate set given once. Stability away from Γ wasn't calculated.", "The remaining notes are on the crystal's structure and ground state.", "The gap in r²SCAN is typically 20 to 30% too narrow, by our tests."], "caution": "Some of these results are doubtful; see the notes after them.", "structure": {"cell": {"a": 16.622, "b": 5.489, "c": 7.393, "beta": 111.34}, "sites": [["La", "4i", 0.1135, 0, 0.7141], ["La", "4i", 0.2102, 0, 0.3297], ["Si", "4g", 0, 0.2367, 0], ["Si", "4i", 0.3314, 0, 0.9566], ["Si", "4i", 0.4316, 0, 0.5732], ["O", "4h", 0, 0.2976, 0.5], ["O", "4i", 0.0222, 0, 0.1703], ["O", "4i", 0.2635, 0, 0.7374], ["O", "4i", 0.2877, 0, 0.1154], ["O", "4i", 0.4762, 0, 0.8238], ["O", "8j", 0.1083, 0.254, 0.0135], ["O", "8j", 0.1436, 0.2792, 0.4876]], "relaxed_in": "r²SCAN", "starting_structure": "a calculated one from the Alexandria database"}, "values": {"static_permittivity": null, "electronic_permittivity": 3.68, "ionic_permittivity": null, "refractive_index": 1.92, "principal_refractive_indices": [1.881, 1.921, 1.95], "birefringence": 0.069, "reflectance_below_the_gap": 0.099, "electronic_polarisability_Å3_per_formula_unit": 17.7, "static_permittivity_tensor": null, "electronic_permittivity_tensor": [[3.77, 0, -0.08], [0, 3.69, 0], [-0.08, 0, 3.57]], "born_charges_e": [{"site": "La1", "mean": 4.15, "tensor": [[4.44, 0, -0.32], [0, 3.88, 0], [-0.3, 0, 4.12]]}, {"site": "La2", "mean": 4.25, "tensor": [[4.49, 0, -0.41], [0, 4.1, 0], [-0.42, 0, 4.16]]}, {"site": "Si1", "mean": 3.88, "tensor": [[4.1, 0, 0.04], [0, 4.15, 0], [0.06, 0, 3.39]]}, {"site": "Si2", "mean": 3.25, "tensor": [[3.31, 0, 0], [0, 3.16, 0], [-0.11, 0, 3.28]]}, {"site": "Si3", "mean": 3.74, "tensor": [[4.02, 0, 0], [0, 3.97, 0], [0.13, 0, 3.23]]}, {"site": "O1", "mean": -2.15, "tensor": [[-2.56, 0, -0.14], [0, -2.33, 0], [-0.02, 0, -1.55]]}, {"site": "O2", "mean": -2.0, "tensor": [[-2.02, 0, 0.13], [0, -2.1, 0], [0.08, 0, -1.88]]}, {"site": "O3", "mean": -2.1, "tensor": [[-2.12, 0, -0.26], [0, -1.86, 0], [-0.29, 0, -2.31]]}, {"site": "O4", "mean": -2.1, "tensor": [[-2.35, 0, 0.77], [0, -1.62, 0], [0.8, 0, -2.31]]}, {"site": "O5", "mean": -2.13, "tensor": [[-1.47, 0, -0.03], [0, -2.08, 0], [-0.01, 0, -2.83]]}, {"site": "O6", "mean": -2.1, "tensor": [[-2.44, -0.35, -0.07], [-0.33, -2.09, -0.14], [-0.08, -0.13, -1.77]]}, {"site": "O7", "mean": -2.3, "tensor": [[-2.46, 0.27, 0.18], [0.25, -2.55, 0.09], [0.11, 0.11, -1.89]]}], "infrared_active_frequencies_cm-1": [34, 89, 114, 121, 163, 183, 204, 211, 241, 243, 261, 274, 274, 342, 342, 365, 368, 391, 407, 409, 485, 494, 500, 540, 557, 572, 575, 608, 646, 653, 669, 719, 753, 757, 830, 910, 918, 980, 1040], "permittivity_that_each_adds": null, "other_optical_frequencies_cm-1": [85, 103, 111, 124, 135, 162, 176, 184, 188, 192, 219, 260, 285, 288, 314, 334, 343, 366, 395, 410, 418, 426, 441, 477, 506, 513, 530, 556, 587, 628, 649, 656, 673, 746, 761, 778, 846, 860, 900, 925, 993, 1024], "highest_polar_longitudinal_frequency_cm-1": 1094}, "ground_state": {"method": "r²SCAN", "program": "dft", "energy_above_hull_meV_per_atom": 72, "magnetic_order": "none"}, "notes_on_the_results": {"notes": ["The static permittivity is too unsure to count as a result. It rests on a polar vibration so soft, at 34 cm⁻¹, that a small error in the forces would change it by more than a fifth. As calculated, the static permittivity would be 19.6 along b, and from 13.0 to 44.0 in the plane of a and c, with a mean of 25.5. The polar vibrations' mean frequency, weighted by what each adds and taken over inverse squares, is only roughly 49 cm⁻¹.", "The lowest optical vibration's kinetic energy is 54% O and 39% La, and the highest one's 60% O and 40% Si.", "The structure's symmetry forbids piezoelectricity.", "The remaining notes are on the crystal's structure and ground state.", "Another structure of this formula, one from the Materials Project in space group P6_3/m, lies 29 meV per atom below the crystal."]}, "run_times": {"this_property": ["r²SCAN DFPT Γ-point phonons, permittivity and Born charges with their ground state (28 atoms, 36 k-points, further k-points of its own for the field's response): 58 s on 16 vCPUs (AMD EPYC)."]}}